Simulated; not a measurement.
{"material": "amorphous Al₀.₇Mg₀.₃O₁.₃₅ on GaSb", "family": "amorphous insulators on silicon, germanium and other cubic channels", "design": {"channel": "GaSb", "host": "Al", "guest": "Mg", "share": 0.3, "nitrogen": 0}, "what": "one periodic stack of amorphous Al₀.₇Mg₀.₃O₁.₃₅ and GaSb(001), with two interfaces", "formula": "Al56Ga48Mg24O120Sb40", "method": "A stack is periodic, with two abrupt interfaces on GaSb(001), and has no native oxide, interlayer, hydrogen or fixed charge. Both of the channel's faces end in Ga. The insulator has just enough extra anions to take the electrons of the faces' cut bonds. The insulator was melted and quenched between the faces by the learned potential PET-MAD, with every mass set to 25 u, under restraints that keep the channel whole, its back bonds free of anions, the anions apart and the film unpolarised. Then r²SCAN relaxed it for up to about eight steps at one k-point, with the channel's inner planes held, and lined up the two sides by the potentials at their atoms. The insulator's edges are medians over 6 cells of the glass alone, which PET-MAD quenched and r²SCAN relaxed. They are from PBE0 with 1/ε∞ of exact exchange, in one snapshot of PET-MAD's zero-point and 300 K vibrations. The channel's edges are HSE06's at r²SCAN's lattice, with the valence edge raised as spin–orbit coupling raises r²SCAN's. The code is our DFT code, but for the channel's lattice and spin–orbit shift and the glass's ε∞, which are VASP's.", "check_against_measurements": {"summary": "This method failed its check, against internal photoemission from one group on 12 channels and photoemission from seven groups on silicon. Between channels, a change in the insulator's conduction edge over the channel's valence edge was 0.68 eV off (root mean square), where 0.5 was allowed and predicting no change gives 0.70. A change of insulator was 0.69 eV off for electrons, against 0.64, and 0.87 for holes, against 0.92. Without silica, both were about twice as far off as predicting no change. Against internal photoemission, the conduction edges of insulators other than silica lay 0.5 eV too low on silicon, on average, and 0.5 eV too high on germanium. Barriers for holes were 0.7 eV too high on average, and Al₂O₃'s and HfO₂'s on silicon 0.9 to 2.3 eV too high. Nine of the alloy channels weren't compared, SiGe among them. The channel's gap, which the barrier for electrons subtracts, is unchecked, as are the density, the permittivity and the bonds.", "properties": {}}, "caveats": ["The potential feels no long-range field, and it sets where the ions near the interface end up, and so the interface's dipole. Melting eight pairs again in r²SCAN moved their mean barriers by up to 0.7 eV, and the standard errors leave that out.", "A stack has a gap if r²SCAN gives it over 0.3 eV at its one k-point. The others are averaged in, and the mean is unsound if they are the majority.", "By our own rule, a cell is partly crystallised if its cations' strongest Bragg peak is over half a perfect crystal's. Glassy ones have 0.15 to 0.4 of it, and some lie between.", "The hybrid's gaps of these glasses can miss those of real films by about 2 eV either way. Silica's is 9.9 eV against a measured 8.9 (Afanas'ev and Stesmans, 2000)."], "against_photoemission": "This very pair wasn't compared. In the check's Al₂O₃ on GaSb, the insulator's conduction edge over the channel's valence edge is within 0.1 eV of one group's measured value, and the barrier for holes is 1.14 eV above what follows from that group's gap of the insulator. This design may miss by another amount.", "this_stack": {"electron_barrier_ev": 1.776, "hole_barrier_ev": 4.665, "r2scan_gap_at_one_k_point_ev": 1.001}, "mean_of_all_stacks": {"electron_barrier_ev": 2.167, "hole_barrier_ev": 4.273, "percent_with_a_gap": 100.0}, "partly_crystallised": false, "strongest_bragg_peak_of_the_cations": 0.163, "mean_atom_of_the_channel_faces": {"bonds_to_insulator_anions": 2.125, "bonds_to_insulator_cations": 0.438, "bonds_along_the_face": 0.0, "share_with_under_four_bonds": 0.062}, "largest_force_left_ev_angstrom": 0.083, "quench_ps": 13.8, "structure_from_learned_potential": {"lattice_angstrom": [[12.272, 0.0, 0.0], [0.0, 12.272, 0.0], [0.0, 0.0, 32.638]], "sites_fractional": [["Ga", 0.0097, 0.0039, 0.4664], ["Ga", 0.2772, 0.2777, 0.4602], ["Ga", 0.0365, 0.4925, 0.4919], ["Ga", 0.2402, 0.6968, 0.4759], ["Ga", 0.5339, 0.024, 0.4674], ["Ga", 0.7154, 0.2368, 0.473], ["Ga", 0.48, 0.4802, 0.4609], ["Ga", 0.8441, 0.7763, 0.4845], ["Sb", 0.1164, 0.3824, 0.4255], ["Sb", 0.3855, 0.1255, 0.4213], ["Sb", 0.1418, 0.869, 0.4275], ["Sb", 0.3768, 0.6283, 0.4187], ["Sb", 0.6284, 0.3734, 0.4191], ["Sb", 0.8717, 0.1328, 0.4267], ["Sb", 0.6457, 0.8685, 0.4306], ["Sb", 0.9056, 0.6271, 0.4287], ["Ga", 0.9982, 0.2515, 0.3773], ["Ga", 0.2535, 0.9986, 0.3773], ["Ga", 0.0048, 0.7555, 0.3774], ["Ga", 0.2468, 0.4996, 0.3758], ["Ga", 0.5025, 0.2518, 0.3734], ["Ga", 0.7487, 0.9985, 0.3786], ["Ga", 0.5119, 0.7625, 0.3779], ["Ga", 0.7618, 0.5153, 0.3794], ["Sb", 0.125, 0.125, 0.329], ["Sb", 0.375, 0.375, 0.329], ["Sb", 0.125, 0.625, 0.329], ["Sb", 0.375, 0.875, 0.329], ["Sb", 0.625, 0.125, 0.329], ["Sb", 0.875, 0.375, 0.329], ["Sb", 0.625, 0.625, 0.329], ["Sb", 0.875, 0.875, 0.329], ["Ga", 0.0, 0.0, 0.282], ["Ga", 0.25, 0.25, 0.282], ["Ga", 0.0, 0.5, 0.282], ["Ga", 0.25, 0.75, 0.282], ["Ga", 0.5, 0.0, 0.282], ["Ga", 0.75, 0.25, 0.282], ["Ga", 0.5, 0.5, 0.282], ["Ga", 0.75, 0.75, 0.282], ["Sb", 0.125, 0.375, 0.235], ["Sb", 0.375, 0.125, 0.235], ["Sb", 0.125, 0.875, 0.235], ["Sb", 0.375, 0.625, 0.235], ["Sb", 0.625, 0.375, 0.235], ["Sb", 0.875, 0.125, 0.235], ["Sb", 0.625, 0.875, 0.235], ["Sb", 0.875, 0.625, 0.235], ["Ga", 0.0, 0.25, 0.188], ["Ga", 0.25, 0.0, 0.188], ["Ga", 0.0, 0.75, 0.188], ["Ga", 0.25, 0.5, 0.188], ["Ga", 0.5, 0.25, 0.188], ["Ga", 0.75, 0.0, 0.188], ["Ga", 0.5, 0.75, 0.188], ["Ga", 0.75, 0.5, 0.188], ["Sb", 0.125, 0.125, 0.141], ["Sb", 0.375, 0.375, 0.141], ["Sb", 0.125, 0.625, 0.141], ["Sb", 0.375, 0.875, 0.141], ["Sb", 0.625, 0.125, 0.141], ["Sb", 0.875, 0.375, 0.141], ["Sb", 0.625, 0.625, 0.141], ["Sb", 0.875, 0.875, 0.141], ["Ga", 0.9967, 0.0043, 0.0954], ["Ga", 0.2442, 0.2593, 0.0961], ["Ga", 0.9995, 0.4993, 0.0946], ["Ga", 0.2576, 0.7481, 0.0935], ["Ga", 0.5044, 0.9965, 0.0942], ["Ga", 0.7463, 0.2504, 0.091], ["Ga", 0.4969, 0.5, 0.091], ["Ga", 0.7484, 0.7491, 0.0941], ["Sb", 0.1305, 0.3874, 0.0469], ["Sb", 0.3749, 0.1319, 0.054], ["Sb", 0.1337, 0.887, 0.0527], ["Sb", 0.3683, 0.6218, 0.0422], ["Sb", 0.6129, 0.3673, 0.0404], ["Sb", 0.876, 0.1225, 0.0453], ["Sb", 0.6251, 0.8686, 0.0438], ["Sb", 0.8767, 0.626, 0.0482], ["Ga", 0.0246, 0.2414, 0.0041], ["Ga", 0.23, 0.0409, 0.0085], ["Ga", 0.012, 0.761, 0.0094], ["Ga", 0.1977, 0.5443, 0.9921], ["Ga", 0.4646, 0.2393, 0.995], ["Ga", 0.7896, 0.9526, 0.0031], ["Ga", 0.5227, 0.7203, 0.9966], ["Ga", 0.7351, 0.5155, 0.0026], ["O", 0.0744, 0.6007, 0.7871], ["Al", 0.8468, 0.7925, 0.757], ["O", 0.296, 0.6657, 0.7969], ["O", 0.2518, 0.0203, 0.7069], ["O", 0.4238, 0.8141, 0.7447], ["Al", 0.9171, 0.8735, 0.8407], ["O", 0.1345, 0.6079, 0.5], ["Al", 0.407, 0.8402, 0.642], ["Mg", 0.1964, 0.1615, 0.6299], ["Al", 0.032, 0.2911, 0.864], ["Al", 0.2177, 0.9324, 0.5902], ["O", 0.496, 0.7287, 0.6607], ["O", 0.9225, 0.9786, 0.5862], ["Al", 0.8435, 0.3629, 0.8472], ["Mg", 0.0579, 0.5902, 0.722], ["O", 0.2632, 0.2245, 0.7505], ["Al", 0.1372, 0.9475, 0.8591], ["O", 0.9057, 0.3442, 0.5758], ["O", 0.752, 0.5343, 0.6572], ["O", 0.9499, 0.4996, 0.6891], ["O", 0.1236, 0.2103, 0.6793], ["Al", 0.1728, 0.1362, 0.721], ["O", 0.1435, 0.9762, 0.9113], ["Al", 0.5718, 0.2182, 0.7138], ["O", 0.1719, 0.6011, 0.8607], ["O", 0.9513, 0.2987, 0.9577], ["O", 0.2059, 0.0617, 0.8353], ["O", 0.5789, 0.518, 0.9089], ["Al", 0.347, 0.3777, 0.831], ["Al", 0.253, 0.8951, 0.927], ["O", 0.2693, 0.0528, 0.561], ["O", 0.7097, 0.4736, 0.5709], ["O", 0.0095, 0.9992, 0.8404], ["O", 0.5045, 0.3213, 0.5466], ["Al", 0.3686, 0.3481, 0.5339], ["O", 0.3142, 0.5364, 0.6488], ["Al", 0.9314, 0.254, 0.7685], ["Al", 0.4741, 0.8237, 0.8933], ["Al", 0.2938, 0.747, 0.7504], ["Mg", 0.6786, 0.9316, 0.9005], ["O", 0.9946, 0.9353, 0.6849], ["O", 0.2915, 0.543, 0.9459], ["Mg", 0.4563, 0.6381, 0.8122], ["Al", 0.2108, 0.5563, 0.5459], ["O", 0.052, 0.3149, 0.7477], ["O", 0.5091, 0.7162, 0.9349], ["O", 0.7862, 0.9296, 0.8469], ["O", 0.8965, 0.4907, 0.5057], ["Al", 0.3982, 0.4734, 0.6101], ["O", 0.5434, 0.6154, 0.747], ["O", 0.9637, 0.6128, 0.9097], ["Al", 0.0103, 0.9403, 0.5456], ["O", 0.1228, 0.8674, 0.5609], ["Al", 0.4168, 0.2776, 0.91], ["O", 0.7856, 0.7449, 0.5328], ["Mg", 0.9941, 0.0392, 0.6389], ["O", 0.4671, 0.9518, 0.6681], ["O", 0.5096, 0.096, 0.5895], ["O", 0.8472, 0.2969, 0.7239], ["Al", 0.4591, 0.6398, 0.5361], ["Al", 0.555, 0.6318, 0.6243], ["Al", 0.879, 0.7197, 0.8966], ["O", 0.574, 0.8585, 0.8556], ["O", 0.7003, 0.1364, 0.7109], ["O", 0.6593, 0.0916, 0.8749], ["Al", 0.615, 0.0648, 0.5467], ["Mg", 0.1553, 0.8933, 0.6844], ["O", 0.8247, 0.7204, 0.6646], ["Al", 0.375, 0.0556, 0.6838], ["Al", 0.3149, 0.5044, 0.7019], ["Mg", 0.602, 0.477, 0.8438], ["Al", 0.6703, 0.6048, 0.7735], ["O", 0.2282, 0.4222, 0.8035], ["O", 0.4276, 0.0537, 0.8052], ["Al", 0.1876, 0.3514, 0.7568], ["Mg", 0.5783, 0.0071, 0.831], ["Mg", 0.8177, 0.0902, 0.8418], ["O", 0.9498, 0.8626, 0.7861], ["O", 0.1325, 0.1403, 0.9856], ["O", 0.3899, 0.136, 0.8939], ["O", 0.1092, 0.6376, 0.667], ["O", 0.9253, 0.8742, 0.9839], ["Al", 0.1747, 0.1468, 0.5399], ["O", 0.7546, 0.3216, 0.6448], ["O", 0.2677, 0.2418, 0.518], ["O", 0.4884, 0.0033, 0.5217], ["Al", 0.7546, 0.3975, 0.7504], ["Al", 0.0827, 0.0966, 0.809], ["O", 0.5343, 0.9282, 0.9281], ["O", 0.1852, 0.4574, 0.7188], ["Al", 0.0491, 0.5684, 0.6243], ["O", 0.5578, 0.3023, 0.9044], ["O", 0.6373, 0.1202, 0.4952], ["O", 0.9359, 0.8995, 0.5007], ["O", 0.165, 0.6151, 0.5935], ["O", 0.2727, 0.7926, 0.6511], ["Al", 0.4012, 0.1831, 0.7709], ["O", 0.358, 0.92, 0.8905], ["Mg", 0.9468, 0.4631, 0.9383], ["O", 0.771, 0.9727, 0.9467], ["O", 0.8981, 0.7211, 0.8423], ["O", 0.3163, 0.46, 0.5616], ["Al", 0.6618, 0.7825, 0.553], ["O", 0.3706, 0.3877, 0.4805], ["Al", 0.9124, 0.9496, 0.9368], ["O", 0.7234, 0.3357, 0.5161], ["Al", 0.6232, 0.1748, 0.9168], ["O", 0.8854, 0.2357, 0.8732], ["O", 0.7347, 0.2491, 0.9359], ["O", 0.6374, 0.3627, 0.7117], ["Al", 0.0538, 0.3517, 0.5789], ["Al", 0.1975, 0.5634, 0.8088], ["O", 0.5552, 0.1958, 0.6602], ["Al", 0.4073, 0.0133, 0.5646], ["O", 0.1062, 0.4402, 0.5415], ["Mg", 0.1277, 0.6267, 0.925], ["O", 0.5178, 0.267, 0.7629], ["O", 0.1121, 0.6727, 0.9841], ["O", 0.1346, 0.2618, 0.8974], ["Mg", 0.4169, 0.5833, 0.9145], ["O", 0.347, 0.1355, 0.642], ["Al", 0.7915, 0.6425, 0.6209], ["O", 0.4062, 0.4265, 0.7277], ["O", 0.8539, 0.1136, 0.7782], ["Mg", 0.8778, 0.4371, 0.634], ["O", 0.9391, 0.8536, 0.8984], ["Mg", 0.2271, 0.3907, 0.9282], ["Al", 0.4324, 0.0267, 0.9317], ["O", 0.3666, 0.898, 0.5939], ["Al", 0.4566, 0.2106, 0.6215], ["O", 0.5425, 0.4944, 0.6422], ["Mg", 0.0747, 0.765, 0.7833], ["Al", 0.8716, 0.2104, 0.9287], ["O", 0.839, 0.3464, 0.7949], ["Al", 0.8215, 0.4245, 0.5414], ["O", 0.6682, 0.6988, 0.6014], ["O", 0.8103, 0.9212, 0.731], ["O", 0.2185, 0.7627, 0.9143], ["O", 0.7297, 0.7388, 0.7771], ["Al", 0.6573, 0.4244, 0.6614], ["O", 0.9285, 0.6954, 0.7326], ["O", 0.6456, 0.4462, 0.7844], ["O", 0.3965, 0.7019, 0.8676], ["Al", 0.5153, 0.4163, 0.7609], ["O", 0.7721, 0.5407, 0.7401], ["O", 0.3189, 0.6549, 0.5236], ["Al", 0.8479, 0.603, 0.6991], ["Mg", 0.8179, 0.2266, 0.5995], ["Mg", 0.0593, 0.3643, 0.6873], ["O", 0.1706, 0.8029, 0.7386], ["O", 0.728, 0.118, 0.5761], ["O", 0.1515, 0.0019, 0.6299], ["O", 0.6136, 0.6274, 0.8258], ["O", 0.7291, 0.4104, 0.8692], ["Mg", 0.844, 0.8748, 0.6729], ["O", 0.0802, 0.0778, 0.7567], ["O", 0.3963, 0.3335, 0.6163], ["Mg", 0.1063, 0.126, 0.9275], ["Mg", 0.9991, 0.5854, 0.847], ["Al", 0.6089, 0.4144, 0.5386], ["O", 0.4514, 0.6054, 0.589], ["Mg", 0.9654, 0.9778, 0.7413], ["O", 0.1171, 0.2217, 0.5812], ["Al", 0.6748, 0.3955, 0.9188], ["Mg", 0.6962, 0.7646, 0.8363], ["O", 0.6465, 0.6311, 0.9832], ["O", 0.7359, 0.7213, 0.9035], ["O", 0.3452, 0.3831, 0.8841], ["Mg", 0.6026, 0.0392, 0.647], ["O", 0.7396, 0.9603, 0.6412], ["O", 0.3169, 0.9818, 0.9643], ["O", 0.8874, 0.1569, 0.6485], ["O", 0.6739, 0.928, 0.5604], ["Mg", 0.4847, 0.9621, 0.755], ["O", 0.532, 0.524, 0.513], ["O", 0.1621, 0.8224, 0.8356], ["O", 0.9153, 0.5818, 0.6057], ["O", 0.774, 0.4711, 0.9494], ["O", 0.6289, 0.0026, 0.7756], ["O", 0.4539, 0.1069, 0.7257], ["Al", 0.799, 0.2208, 0.6823], ["Al", 0.4715, 0.6989, 0.7142], ["Al", 0.3407, 0.1073, 0.844], ["O", 0.3567, 0.2389, 0.8208], ["O", 0.4525, 0.4624, 0.8131], ["O", 0.0554, 0.4192, 0.6273], ["Al", 0.6387, 0.64, 0.9288], ["Al", 0.7798, 0.9878, 0.591], ["O", 0.5376, 0.7533, 0.5325], ["O", 0.9712, 0.4237, 0.8609], ["O", 0.3636, 0.2986, 0.959], ["O", 0.0695, 0.0631, 0.5179], ["O", 0.947, 0.0873, 0.929], ["Al", 0.7446, 0.0418, 0.7501], ["O", 0.3359, 0.6435, 0.7158], ["Al", 0.2511, 0.7278, 0.8622], ["O", 0.5232, 0.1343, 0.9548], ["O", 0.1021, 0.4715, 0.9512], ["O", 0.0298, 0.2255, 0.8163], ["Al", 0.2317, 0.6567, 0.6405]]}, "structure_after_r2scan": {"lattice_angstrom": [[12.272, 0.0, 0.0], [0.0, 12.272, 0.0], [0.0, 0.0, 32.638]], "sites_fractional": [["Ga", 0.0052, 0.9965, 0.4655], ["Ga", 0.2772, 0.2678, 0.4592], ["Ga", 0.0318, 0.4825, 0.4897], ["Ga", 0.2354, 0.6893, 0.4752], ["Ga", 0.5302, 0.0159, 0.4659], ["Ga", 0.7129, 0.2272, 0.472], ["Ga", 0.4776, 0.4719, 0.4602], ["Ga", 0.8396, 0.7698, 0.4835], ["Sb", 0.118, 0.3734, 0.4251], ["Sb", 0.3858, 0.1197, 0.4199], ["Sb", 0.1411, 0.8644, 0.4279], ["Sb", 0.3758, 0.6233, 0.419], ["Sb", 0.6291, 0.3693, 0.4192], ["Sb", 0.8709, 0.1276, 0.4263], ["Sb", 0.645, 0.8627, 0.4301], ["Sb", 0.906, 0.6246, 0.4282], ["Ga", 0.9963, 0.2483, 0.3769], ["Ga", 0.2505, 0.9951, 0.3767], ["Ga", 0.0035, 0.7544, 0.377], ["Ga", 0.2451, 0.4966, 0.3758], ["Ga", 0.5018, 0.2511, 0.3731], ["Ga", 0.7468, 0.9958, 0.3781], ["Ga", 0.5093, 0.7586, 0.3776], ["Ga", 0.7616, 0.514, 0.3796], ["Sb", 0.125, 0.125, 0.329], ["Sb", 0.375, 0.375, 0.329], ["Sb", 0.125, 0.625, 0.329], ["Sb", 0.375, 0.875, 0.329], ["Sb", 0.625, 0.125, 0.329], ["Sb", 0.875, 0.375, 0.329], ["Sb", 0.625, 0.625, 0.329], ["Sb", 0.875, 0.875, 0.329], ["Ga", 0.0, 0.0, 0.282], ["Ga", 0.25, 0.25, 0.282], ["Ga", 0.0, 0.5, 0.282], ["Ga", 0.25, 0.75, 0.282], ["Ga", 0.5, 0.0, 0.282], ["Ga", 0.75, 0.25, 0.282], ["Ga", 0.5, 0.5, 0.282], ["Ga", 0.75, 0.75, 0.282], ["Sb", 0.125, 0.375, 0.235], ["Sb", 0.375, 0.125, 0.235], ["Sb", 0.125, 0.875, 0.235], ["Sb", 0.375, 0.625, 0.235], ["Sb", 0.625, 0.375, 0.235], ["Sb", 0.875, 0.125, 0.235], ["Sb", 0.625, 0.875, 0.235], ["Sb", 0.875, 0.625, 0.235], ["Ga", 0.0, 0.25, 0.188], ["Ga", 0.25, 0.0, 0.188], ["Ga", 0.0, 0.75, 0.188], ["Ga", 0.25, 0.5, 0.188], ["Ga", 0.5, 0.25, 0.188], ["Ga", 0.75, 0.0, 0.188], ["Ga", 0.5, 0.75, 0.188], ["Ga", 0.75, 0.5, 0.188], ["Sb", 0.125, 0.125, 0.141], ["Sb", 0.375, 0.375, 0.141], ["Sb", 0.125, 0.625, 0.141], ["Sb", 0.375, 0.875, 0.141], ["Sb", 0.625, 0.125, 0.141], ["Sb", 0.875, 0.375, 0.141], ["Sb", 0.625, 0.625, 0.141], ["Sb", 0.875, 0.875, 0.141], ["Ga", 0.997, 0.0039, 0.0952], ["Ga", 0.2452, 0.2586, 0.0958], ["Ga", 0.9995, 0.4985, 0.0942], ["Ga", 0.2589, 0.748, 0.0932], ["Ga", 0.505, 0.9955, 0.0938], ["Ga", 0.746, 0.2494, 0.0907], ["Ga", 0.4958, 0.4999, 0.0904], ["Ga", 0.7482, 0.7475, 0.0937], ["Sb", 0.1285, 0.3832, 0.0461], ["Sb", 0.3726, 0.1284, 0.0532], ["Sb", 0.1322, 0.8845, 0.0521], ["Sb", 0.3659, 0.6197, 0.0408], ["Sb", 0.6098, 0.3643, 0.0397], ["Sb", 0.8741, 0.1194, 0.0442], ["Sb", 0.6234, 0.866, 0.0428], ["Sb", 0.8743, 0.6224, 0.047], ["Ga", 0.0216, 0.2374, 0.0028], ["Ga", 0.227, 0.038, 0.0075], ["Ga", 0.0101, 0.7574, 0.0088], ["Ga", 0.1942, 0.5393, 0.9915], ["Ga", 0.4609, 0.2357, 0.9937], ["Ga", 0.7871, 0.9502, 0.002], ["Ga", 0.522, 0.7173, 0.9958], ["Ga", 0.7309, 0.5118, 0.0016], ["O", 0.0685, 0.5944, 0.7855], ["Al", 0.8386, 0.7851, 0.7559], ["O", 0.2895, 0.6592, 0.7955], ["O", 0.2423, 0.0129, 0.705], ["O", 0.4136, 0.8088, 0.7428], ["Al", 0.9105, 0.8666, 0.8395], ["O", 0.1302, 0.5978, 0.4978], ["Al", 0.3983, 0.8314, 0.6403], ["Mg", 0.1883, 0.1536, 0.629], ["Al", 0.0249, 0.2843, 0.8626], ["Al", 0.2106, 0.9239, 0.5887], ["O", 0.4877, 0.7207, 0.6594], ["O", 0.9141, 0.9686, 0.5851], ["Al", 0.8361, 0.3561, 0.846], ["Mg", 0.0498, 0.5842, 0.7206], ["O", 0.2546, 0.2178, 0.7487], ["Al", 0.1304, 0.9403, 0.858], ["O", 0.8995, 0.3339, 0.5742], ["O", 0.7429, 0.5269, 0.6555], ["O", 0.9418, 0.4935, 0.6871], ["O", 0.1139, 0.2016, 0.6778], ["Al", 0.1639, 0.1287, 0.7196], ["O", 0.1376, 0.9696, 0.91], ["Al", 0.5633, 0.2099, 0.7124], ["O", 0.1667, 0.594, 0.8594], ["O", 0.9467, 0.2936, 0.9563], ["O", 0.1982, 0.0547, 0.8339], ["O", 0.5727, 0.5119, 0.9084], ["Al", 0.338, 0.3703, 0.8299], ["Al", 0.2474, 0.8894, 0.9261], ["O", 0.2626, 0.0433, 0.5591], ["O", 0.7055, 0.4633, 0.5694], ["O", 0.0028, 0.991, 0.8389], ["O", 0.499, 0.31, 0.5456], ["Al", 0.3634, 0.3392, 0.5329], ["O", 0.3059, 0.5289, 0.6475], ["Al", 0.9229, 0.2477, 0.7673], ["Al", 0.4684, 0.8182, 0.8924], ["Al", 0.2846, 0.7403, 0.7491], ["Mg", 0.6735, 0.9258, 0.8992], ["O", 0.985, 0.9291, 0.6837], ["O", 0.2858, 0.5378, 0.9446], ["Mg", 0.4492, 0.6305, 0.8109], ["Al", 0.2037, 0.5471, 0.5446], ["O", 0.0433, 0.3081, 0.7465], ["O", 0.5055, 0.7116, 0.9335], ["O", 0.7795, 0.9222, 0.8457], ["O", 0.8907, 0.4728, 0.502], ["Al", 0.3902, 0.4656, 0.6089], ["O", 0.5352, 0.6121, 0.7462], ["O", 0.9596, 0.6059, 0.9088], ["Al", 0.0034, 0.9322, 0.5446], ["O", 0.1161, 0.8589, 0.5592], ["Al", 0.4109, 0.2716, 0.9085], ["O", 0.7799, 0.7355, 0.5312], ["Mg", 0.9862, 0.0321, 0.6379], ["O", 0.4576, 0.9433, 0.6662], ["O", 0.5029, 0.0868, 0.5879], ["O", 0.8394, 0.2904, 0.7224], ["Al", 0.4528, 0.6306, 0.535], ["Al", 0.5471, 0.6234, 0.6232], ["Al", 0.8748, 0.7124, 0.8952], ["O", 0.5665, 0.8523, 0.8541], ["O", 0.6921, 0.1291, 0.7101], ["O", 0.6531, 0.0863, 0.8734], ["Al", 0.6084, 0.0567, 0.5448], ["Mg", 0.1453, 0.8856, 0.6832], ["O", 0.8162, 0.713, 0.663], ["Al", 0.3659, 0.0471, 0.6823], ["Al", 0.307, 0.4975, 0.7007], ["Mg", 0.5937, 0.4687, 0.8427], ["Al", 0.6616, 0.5975, 0.7724], ["O", 0.2203, 0.4158, 0.8019], ["O", 0.4176, 0.0465, 0.8037], ["Al", 0.1789, 0.3446, 0.7554], ["Mg", 0.5691, 0.0015, 0.8301], ["Mg", 0.8102, 0.0828, 0.8408], ["O", 0.941, 0.8558, 0.7847], ["O", 0.13, 0.1371, 0.984], ["O", 0.3843, 0.13, 0.8925], ["O", 0.101, 0.6306, 0.6653], ["O", 0.9233, 0.8718, 0.9832], ["Al", 0.1689, 0.1389, 0.5385], ["O", 0.746, 0.3142, 0.6434], ["O", 0.2626, 0.2334, 0.5166], ["O", 0.4819, 0.9967, 0.5197], ["Al", 0.746, 0.39, 0.7491], ["Al", 0.0748, 0.0893, 0.8076], ["O", 0.5289, 0.9236, 0.9265], ["O", 0.1773, 0.4494, 0.7171], ["Al", 0.0404, 0.5601, 0.6233], ["O", 0.552, 0.2965, 0.9029], ["O", 0.6339, 0.1102, 0.4932], ["O", 0.9304, 0.8921, 0.4991], ["O", 0.1565, 0.6058, 0.592], ["O", 0.264, 0.7847, 0.6491], ["Al", 0.3917, 0.1754, 0.7693], ["O", 0.352, 0.9131, 0.8892], ["Mg", 0.9414, 0.4583, 0.9389], ["O", 0.7667, 0.9657, 0.9454], ["O", 0.897, 0.714, 0.8411], ["O", 0.3105, 0.4521, 0.56], ["Al", 0.655, 0.7731, 0.5509], ["O", 0.3683, 0.3783, 0.4792], ["Al", 0.9084, 0.9433, 0.9357], ["O", 0.7166, 0.3244, 0.5153], ["Al", 0.6176, 0.1694, 0.9156], ["O", 0.8785, 0.2299, 0.8723], ["O", 0.7293, 0.2432, 0.9345], ["O", 0.6299, 0.3543, 0.7101], ["Al", 0.047, 0.3434, 0.5777], ["Al", 0.1911, 0.5573, 0.8073], ["O", 0.5471, 0.1869, 0.6588], ["Al", 0.4007, 0.0042, 0.5627], ["O", 0.0989, 0.4319, 0.5402], ["Mg", 0.1238, 0.6196, 0.9245], ["O", 0.509, 0.2585, 0.7612], ["O", 0.1091, 0.6682, 0.9833], ["O", 0.1281, 0.2555, 0.8958], ["Mg", 0.412, 0.5795, 0.9143], ["O", 0.3392, 0.1267, 0.6402], ["Al", 0.7833, 0.635, 0.6195], ["O", 0.3999, 0.4203, 0.7259], ["O", 0.8463, 0.1056, 0.7763], ["Mg", 0.8686, 0.4302, 0.6322], ["O", 0.9329, 0.8471, 0.8971], ["Mg", 0.2218, 0.3837, 0.9279], ["Al", 0.427, 0.0217, 0.9306], ["O", 0.3601, 0.8888, 0.592], ["Al", 0.4488, 0.2024, 0.6201], ["O", 0.5344, 0.4857, 0.6405], ["Mg", 0.0662, 0.7582, 0.7826], ["Al", 0.8662, 0.2044, 0.9279], ["O", 0.8294, 0.3386, 0.7936], ["Al", 0.8158, 0.4131, 0.5395], ["O", 0.6596, 0.6901, 0.5995], ["O", 0.8002, 0.9133, 0.7298], ["O", 0.2131, 0.7565, 0.9133], ["O", 0.723, 0.7306, 0.7766], ["Al", 0.6489, 0.4166, 0.6601], ["O", 0.9195, 0.6882, 0.7311], ["O", 0.6364, 0.4386, 0.7829], ["O", 0.3904, 0.6954, 0.8664], ["Al", 0.5064, 0.4071, 0.7599], ["O", 0.7626, 0.5334, 0.7384], ["O", 0.3125, 0.646, 0.5226], ["Al", 0.8395, 0.5958, 0.6979], ["Mg", 0.8085, 0.2188, 0.5982], ["Mg", 0.0501, 0.3563, 0.6862], ["O", 0.1607, 0.7946, 0.7372], ["O", 0.7215, 0.1091, 0.5741], ["O", 0.1435, 0.9938, 0.628], ["O", 0.606, 0.6191, 0.8246], ["O", 0.7224, 0.405, 0.8679], ["Mg", 0.8347, 0.8678, 0.6717], ["O", 0.0719, 0.0697, 0.7553], ["O", 0.388, 0.3253, 0.6147], ["Mg", 0.1012, 0.1202, 0.9263], ["Mg", 0.9943, 0.5774, 0.8461], ["Al", 0.6032, 0.4037, 0.5381], ["O", 0.4434, 0.5983, 0.588], ["Mg", 0.955, 0.972, 0.7401], ["O", 0.1109, 0.2138, 0.5797], ["Al", 0.6692, 0.3901, 0.9178], ["Mg", 0.6869, 0.7577, 0.8353], ["O", 0.6444, 0.6285, 0.9819], ["O", 0.7312, 0.7133, 0.901], ["O", 0.3377, 0.3755, 0.8828], ["Mg", 0.5924, 0.0301, 0.645], ["O", 0.7293, 0.9515, 0.6393], ["O", 0.3114, 0.9774, 0.9629], ["O", 0.8773, 0.1487, 0.6473], ["O", 0.6671, 0.9188, 0.5582], ["Mg", 0.4751, 0.9557, 0.7544], ["O", 0.5261, 0.5138, 0.513], ["O", 0.1563, 0.8154, 0.8345], ["O", 0.907, 0.5744, 0.604], ["O", 0.7685, 0.4663, 0.9482], ["O", 0.6196, 0.9963, 0.7747], ["O", 0.4443, 0.099, 0.7241], ["Al", 0.7897, 0.2137, 0.6812], ["Al", 0.4623, 0.6931, 0.7131], ["Al", 0.3325, 0.1011, 0.8428], ["O", 0.3483, 0.2318, 0.8192], ["O", 0.4439, 0.4541, 0.8117], ["O", 0.0466, 0.4109, 0.6259], ["Al", 0.6343, 0.6338, 0.9275], ["Al", 0.7715, 0.9787, 0.5895], ["O", 0.5322, 0.7433, 0.5294], ["O", 0.9647, 0.4166, 0.8584], ["O", 0.3586, 0.2929, 0.9576], ["O", 0.0627, 0.0557, 0.5169], ["O", 0.9417, 0.0814, 0.9274], ["Al", 0.7354, 0.0341, 0.7491], ["O", 0.3272, 0.6367, 0.7146], ["Al", 0.245, 0.7212, 0.8614], ["O", 0.5177, 0.1293, 0.9536], ["O", 0.097, 0.4656, 0.9509], ["O", 0.0209, 0.2176, 0.815], ["Al", 0.2231, 0.6487, 0.6387]]}, "definitions": "The barrier for holes is the channel's valence edge less the insulator's, and that for electrons is the insulator's conduction edge less the channel's. By our own rule, the glass's valence edge passes over one filled level for every 20 anions, which in oxides usually puts it 0.2 to 0.7 eV under the highest, and with nitrogen can put it further. Its conduction edge passes over up to as many empty levels that are spread over fewer than ten atoms.", "run_times": ["r²SCAN and HSE06 on the channel's crystal in our DFT code (8 atoms): 64 s on 16 vCPUs (AMD EPYC).", "melt, quench and vibrations of the glass with PET-MAD, 6 runs (127 atoms): 1,155 to 2,069 s each on 4 vCPUs (AMD EPYC, Intel Xeon).", "r²SCAN relaxation of the glass in our DFT code, 6 runs (127 atoms): 81 to 301 s each on 16 vCPUs (AMD EPYC, Intel Xeon).", "levels of the glass in our DFT code, once with HSE06 and twice with dielectric-dependent PBE0, 6 runs (127 atoms): 262 to 543 s each on 16 vCPUs (Intel Xeon).", "melt and quench of the insulator on the channel with PET-MAD, 10 runs (288 atoms): 866 to 2,105 s each on 16 vCPUs (AMD EPYC, Intel Xeon).", "r²SCAN relaxation of the stack in our DFT code, 10 runs (288 atoms): 220 to 825 s each on 16 vCPUs (AMD EPYC, Intel Xeon)."]}